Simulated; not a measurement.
{"material": "amorphous SiO₂/largely crystalline HfO₂ with an oxide layer of 75% Zr and 25% Sn", "family": "dipole layers between amorphous silica and largely crystalline hafnia", "design": {"dopant": "Zr", "codopant": "Sn", "share": 25}, "added_cations_1e14_per_cm2": {"Sn": 1.81, "Zr": 5.44}, "method": "Learned potentials made this structure. NEP89 quenched the two films, and PET-MAD relaxed them, and then, with every mass set to 25 u, melted the middle of the stack at 5000 K, held it at 3200 K for 4.5 ps, cooled it to 1400 K in 9 ps and then to 100 K, and relaxed it. r²SCAN at 500 eV (PAW, Γ point, dipole correction) then relaxed it for up to 12 steps, towards 0.12 eV/Å. Atoms tagged 0 stayed where the potentials put them, and those tagged 2 moved as one body. The undoped stacks' and crystalline oxides' values were calculated beforehand in the DFT code, with the same PAW files. A threshold shift is the vacuum step of a blank, which is the same stack with a layer of HfO₂, less this stack's.", "check_against_measurements": "This method missed its check: for six elements, differences between mean shifts were 0.32 V off, where 0.25 was allowed and predicting no change gives 0.44. That supports a large change's direction, and not its size. The other quantities are unchecked. No measured shift was compared for Sn. No measured shift was compared for Zr.", "limits": "There is no silicon channel, gate metal or fixed charge, and the layer was put at the interface by hand. The potentials have no explicit long-range electrostatics. PET-MAD's energies favour large dipoles more than r²SCAN's do, so it probably exaggerates differences between layers. The slab's free faces can set its gap. The melt's height is fixed by an assumed volume for each oxide, which the added thickness mostly repeats.", "note": "This is one small glass. Its step scatters from glass to glass by 0.6 to 1.2 V, depending on the layer, so only the mean of many is a prediction. A state's shares are as the DFT code divides it among the atoms, and another division would give other shares.", "zero_of_the_shifts": "The blank only adds HfO₂ to HfO₂, which should shift nothing, yet its vacuum step lies 0.26 ± 0.05 V from that of the stack with no layer, for an unknown cause. So the zero of these shifts is unsure by about that much, and those from the blank were mostly more negative than the measured ones. This layer's mean shift is negative from the blank and positive from the stack with no layer, so the calculation doesn't show which way it moves a threshold.", "threshold_shift_of_all_cells_V": {"mean": -0.15, "standard_error": 0.069, "cells": 124, "mean_from_the_stack_with_no_layer": 0.107}, "r2SCAN": {"vacuum_step_hafnia_less_silica_eV": -1.714, "slab_gap_eV": 3.332, "highest_filled_state_shares": {"O": 0.92, "Si": 0.0, "Hf": 0.04, "Zr": 0.04, "Sn": 0.0}, "lowest_empty_state_shares": {"O": 0.58, "Si": 0.06, "Hf": 0.0, "Zr": 0.01, "Sn": 0.35}, "threshold_shift_V": 0.746, "largest_force_left_eV_per_angstrom": 0.116, "dopants": {"Sn": {"effective_coordination_number": 3.99, "oxygen_bond_angstrom": 1.931, "share_of_its_oxygens_on_Si": 0.86, "share_of_its_oxygens_on_Hf": 0.0}, "Zr": {"effective_coordination_number": 5.56, "oxygen_bond_angstrom": 2.094, "share_of_its_oxygens_on_Si": 0.23, "share_of_its_oxygens_on_Hf": 0.73}}, "Si_O_Si_bridges": 41, "oxygens_on_one_Si": 14, "O_O_bonds": 0}, "structure_from_the_learned_potentials": {"cell_angstrom": [10.5, 10.5, 29.0], "elements": "O O O Si O O Si O O Si Si Si O O Si Si O Si O Si O Si Si Si O O Si O Si O O O Si Si O O Si O O Si O O Si O O O O O O O O O O Si O Si Si O O Si O O O O O O O O Si O O O O Hf Hf O O O O O O O O Hf Hf O O Hf O O O Hf O O O O Hf Hf O O O O Hf O Hf O O O Hf O Hf Hf O O O O O Hf Hf Hf O O O Hf Hf O O Hf O Hf O O O Hf O Hf O O O O Hf O Hf O O Zr O O O O O O O Zr O O O O Zr Zr O Sn Sn Zr O Zr O O", "tags": "011011110011110001000010000011011101011110111101000011001110011110001010212112212221211212111111112222111222212212111221122122111222221121122211111111111111111111111111", "positions_angstrom": [[9.99, 1.163, 5.296], [6.761, 1.622, 10.484], [0.538, 9.711, 15.987], [6.334, 0.602, 7.086], [10.192, 8.381, 9.275], [5.571, 7.197, 14.881], [6.911, 2.076, 14.18], [2.201, 0.554, 11.427], [8.33, 4.993, 7.789], [7.31, 4.896, 9.053], [0.201, 1.519, 9.112], [4.606, 8.686, 9.859], [2.702, 7.631, 18.296], [0.594, 2.375, 10.484], [10.016, 8.405, 7.677], [2.273, 7.023, 6.906], [2.165, 5.665, 6.008], [6.856, 7.153, 11.078], [5.89, 4.426, 8.372], [10.462, 2.546, 6.085], [2.137, 4.033, 8.077], [7.879, 7.685, 5.863], [3.637, 3.427, 10.84], [8.198, 4.75, 6.172], [9.816, 9.944, 7.176], [5.176, 10.099, 6.534], [4.969, 8.501, 6.756], [7.59, 0.715, 6.068], [6.695, 3.042, 11.25], [6.964, 6.346, 9.664], [8.616, 7.689, 7.3], [5.187, 3.624, 11.18], [1.443, 1.97, 11.854], [8.227, 9.952, 12.897], [2.608, 6.528, 8.431], [7.706, 3.979, 10.336], [9.007, 10.452, 5.851], [0.79, 6.872, 12.014], [1.628, 8.758, 13.921], [7.754, 0.485, 9.899], [3.477, 2.206, 9.77], [3.49, 7.952, 6.312], [5.156, 6.23, 13.622], [8.088, 10.101, 11.257], [9.235, 0.936, 9.449], [0.657, 1.979, 13.233], [8.546, 9.016, 5.099], [7.569, 0.684, 13.718], [6.987, 0.029, 8.451], [0.841, 7.789, 6.955], [8.214, 6.169, 5.329], [1.482, 3.083, 5.724], [5.995, 8.494, 10.695], [0.124, 9.008, 14.539], [6.249, 7.796, 6.018], [5.566, 3.624, 6.973], [1.998, 5.217, 9.164], [8.433, 7.199, 11.499], [1.534, 0.549, 8.93], [2.477, 4.132, 6.492], [10.492, 2.224, 7.668], [7.083, 2.98, 12.809], [4.064, 10.209, 9.674], [3.423, 7.976, 10.745], [3.02, 4.844, 10.353], [5.664, 2.043, 7.286], [4.088, 3.887, 6.345], [4.992, 8.235, 8.345], [2.837, 0.714, 9.909], [6.736, 4.058, 5.925], [0.435, 5.427, 9.552], [9.41, 3.754, 5.742], [3.658, 0.52, 21.887], [9.082, 0.724, 19.789], [2.246, 5.777, 22.372], [2.469, 2.156, 20.211], [10.321, 5.742, 20.109], [8.866, 2.278, 23.852], [8.868, 9.274, 23.853], [10.213, 2.518, 19.625], [1.13, 0.527, 22.087], [6.382, 4.028, 22.087], [0.808, 9.278, 23.899], [4.29, 3.694, 15.459], [10.162, 0.526, 23.479], [9.607, 7.834, 15.009], [4.933, 2.689, 17.178], [2.246, 9.277, 22.372], [5.24, 4.685, 14.041], [8.867, 5.778, 23.854], [10.101, 4.359, 14.774], [6.377, 2.184, 18.483], [5.206, 9.224, 19.994], [7.431, 3.961, 18.171], [7.604, 5.811, 16.164], [1.842, 6.414, 16.502], [1.186, 5.942, 18.4], [8.861, 4.206, 16.201], [8.91, 7.521, 21.895], [3.616, 9.274, 23.845], [8.91, 0.522, 21.896], [0.808, 2.278, 23.9], [9.071, 7.348, 19.795], [0.174, 2.534, 16.666], [1.073, 3.033, 14.888], [6.382, 0.529, 22.087], [3.657, 4.024, 21.889], [1.129, 4.027, 22.084], [4.91, 7.527, 23.474], [7.684, 7.404, 18.325], [7.498, 9.278, 22.38], [2.244, 2.278, 22.372], [6.963, 9.229, 16.407], [6.056, 2.277, 23.9], [7.734, 0.639, 18.32], [5.218, 0.342, 18.091], [8.167, 9.288, 20.116], [4.909, 0.526, 23.472], [10.162, 4.026, 23.478], [1.203, 2.132, 18.324], [2.652, 0.605, 18.046], [1.131, 7.526, 22.086], [6.383, 7.528, 22.089], [3.636, 3.987, 19.79], [4.91, 4.027, 23.473], [6.056, 5.776, 23.901], [5.343, 1.818, 14.707], [6.343, 5.828, 17.902], [5.009, 5.475, 19.48], [7.496, 2.278, 22.379], [3.615, 2.275, 23.842], [3.617, 5.778, 23.844], [0.81, 5.776, 23.899], [10.162, 7.526, 23.478], [2.608, 9.318, 20.227], [8.994, 4.194, 19.704], [3.659, 7.522, 21.887], [7.752, 2.339, 20.244], [7.73, 5.76, 20.241], [8.907, 4.025, 21.896], [7.497, 5.778, 22.381], [6.056, 9.279, 23.9], [3.85, 0.41, 19.79], [0.217, 0.191, 18.727], [2.691, 3.016, 12.095], [7.599, 7.802, 15.23], [0.123, 7.831, 18.545], [2.174, 4.0, 18.35], [9.92, 4.856, 17.882], [3.385, 9.264, 16.285], [7.426, 8.658, 13.432], [2.542, 4.3, 14.905], [4.982, 2.33, 19.889], [1.393, 9.305, 17.696], [9.792, 9.854, 13.388], [7.65, 2.78, 15.443], [2.803, 1.909, 15.694], [2.532, 5.804, 20.198], [4.012, 7.532, 19.776], [6.666, 9.244, 18.378], [6.017, 6.418, 12.258], [10.092, 6.908, 10.533], [2.419, 7.786, 12.423], [3.644, 7.183, 16.301], [4.696, 5.359, 16.706], [4.153, 0.671, 16.293], [3.586, 6.712, 13.547], [5.2, 7.613, 17.917]]}, "structure_after_r2SCAN": {"cell_angstrom": [10.5, 10.5, 29.0], "elements": "O O O Si O O Si O O Si Si Si O O Si Si O Si O Si O Si Si Si O O Si O Si O O O Si Si O O Si O O Si O O Si O O O O O O O O O O Si O Si Si O O Si O O O O O O O O Si O O O O Hf Hf O O O O O O O O Hf Hf O O Hf O O O Hf O O O O Hf Hf O O O O Hf O Hf O O O Hf O Hf Hf O O O O O Hf Hf Hf O O O Hf Hf O O Hf O Hf O O O Hf O Hf O O O O Hf O Hf O O Zr O O O O O O O Zr O O O O Zr Zr O Sn Sn Zr O Zr O O", "tags": "011011110011110001000010000011011101011110111101000011001110011110001010212112212221211212111111112222111222212212111221122122111222221121122211111111111111111111111111", "positions_angstrom": [[9.99, 1.163, 5.296], [6.798, 1.68, 10.439], [0.764, 9.975, 15.66], [6.334, 0.602, 7.086], [10.233, 8.383, 9.272], [5.83, 7.313, 14.654], [7.065, 2.163, 14.106], [2.28, 0.543, 11.366], [8.33, 4.993, 7.789], [7.31, 4.896, 9.053], [0.236, 1.508, 9.084], [4.663, 8.728, 9.835], [3.073, 7.825, 17.851], [0.635, 2.356, 10.453], [10.016, 8.405, 7.677], [2.273, 7.023, 6.906], [2.165, 5.665, 6.008], [6.935, 7.206, 10.955], [5.89, 4.426, 8.372], [10.462, 2.546, 6.085], [2.137, 4.033, 8.077], [7.879, 7.685, 5.863], [3.66, 3.439, 10.835], [8.198, 4.75, 6.172], [9.816, 9.944, 7.176], [5.176, 10.099, 6.534], [4.969, 8.501, 6.756], [7.59, 0.715, 6.068], [6.728, 3.085, 11.224], [6.997, 6.393, 9.555], [8.616, 7.689, 7.3], [5.203, 3.621, 11.209], [1.484, 1.914, 11.796], [8.288, 10.03, 12.764], [2.608, 6.528, 8.431], [7.73, 4.039, 10.345], [9.007, 10.452, 5.851], [0.911, 6.731, 11.946], [1.739, 8.961, 13.573], [7.774, 0.53, 9.839], [3.507, 2.238, 9.749], [3.49, 7.952, 6.312], [5.355, 6.292, 13.484], [8.102, 10.125, 11.149], [9.26, 0.961, 9.408], [0.728, 1.911, 13.183], [8.546, 9.016, 5.099], [7.56, 0.73, 13.58], [6.987, 0.029, 8.451], [0.841, 7.789, 6.955], [8.214, 6.169, 5.329], [1.482, 3.083, 5.724], [6.064, 8.555, 10.647], [0.287, 9.216, 14.282], [6.249, 7.796, 6.018], [5.566, 3.624, 6.973], [2.011, 5.213, 9.156], [8.496, 7.198, 11.408], [1.58, 0.557, 8.882], [2.477, 4.132, 6.492], [10.492, 2.224, 7.668], [7.203, 3.07, 12.756], [4.137, 10.251, 9.626], [3.489, 7.997, 10.684], [3.033, 4.85, 10.356], [5.664, 2.043, 7.286], [4.088, 3.887, 6.345], [4.992, 8.235, 8.345], [2.893, 0.73, 9.849], [6.736, 4.058, 5.925], [0.439, 5.382, 9.515], [9.41, 3.754, 5.742], [4.077, 0.729, 21.386], [9.494, 0.941, 19.3], [2.664, 5.986, 21.871], [2.878, 2.375, 19.651], [10.694, 5.957, 19.675], [9.285, 2.487, 23.351], [9.287, 9.483, 23.352], [10.611, 2.735, 19.075], [1.549, 0.736, 21.586], [6.8, 4.238, 21.586], [1.227, 9.487, 23.398], [4.413, 3.941, 15.437], [10.581, 0.736, 22.978], [9.851, 8.001, 14.797], [5.065, 3.311, 17.378], [2.665, 9.486, 21.872], [5.425, 4.771, 13.963], [9.286, 5.988, 23.354], [10.277, 4.51, 14.326], [6.76, 2.418, 18.152], [5.588, 9.498, 19.503], [7.81, 4.16, 17.795], [7.822, 5.892, 15.803], [2.038, 6.751, 16.069], [1.546, 6.13, 17.969], [9.138, 4.335, 15.85], [9.328, 7.73, 21.394], [4.035, 9.484, 23.344], [9.329, 0.732, 21.395], [1.227, 2.487, 23.399], [9.436, 7.566, 19.298], [0.353, 2.819, 16.285], [1.286, 3.27, 14.547], [6.801, 0.738, 21.586], [4.076, 4.233, 21.388], [1.548, 4.236, 21.583], [5.328, 7.736, 22.973], [8.11, 7.669, 17.727], [7.917, 9.487, 21.879], [2.663, 2.487, 21.871], [7.181, 9.514, 15.976], [6.475, 2.486, 23.4], [8.102, 0.859, 17.89], [5.578, 0.678, 17.557], [8.551, 9.485, 19.634], [5.328, 0.735, 22.972], [10.581, 4.236, 22.977], [1.632, 2.303, 17.778], [3.021, 0.664, 17.649], [1.55, 7.735, 21.585], [6.802, 7.738, 21.588], [4.094, 4.127, 19.172], [5.328, 4.236, 22.972], [6.475, 5.986, 23.4], [5.502, 2.027, 14.706], [6.738, 6.061, 17.63], [5.415, 5.736, 19.168], [7.915, 2.487, 21.878], [4.034, 2.484, 23.342], [4.036, 5.987, 23.343], [1.228, 5.985, 23.398], [10.581, 7.735, 22.977], [2.99, 9.509, 19.769], [9.418, 4.392, 19.238], [4.078, 7.732, 21.387], [8.175, 2.556, 19.776], [8.081, 6.007, 19.67], [9.326, 4.234, 21.395], [7.916, 5.987, 21.88], [6.475, 9.488, 23.399], [4.257, 0.616, 19.345], [0.614, 0.396, 18.286], [2.705, 3.003, 12.091], [7.866, 7.912, 15.068], [0.491, 8.043, 18.144], [2.475, 4.217, 17.835], [10.222, 5.152, 17.43], [3.625, 9.426, 15.786], [7.582, 8.681, 13.26], [2.759, 4.549, 14.679], [5.462, 2.411, 19.655], [1.717, 9.439, 17.293], [9.867, 10.021, 13.182], [7.864, 2.815, 15.348], [2.958, 2.21, 15.691], [2.929, 5.986, 19.68], [4.388, 7.719, 19.313], [7.032, 9.495, 17.929], [6.084, 6.403, 12.068], [10.158, 6.877, 10.5], [2.502, 7.714, 12.326], [3.92, 7.355, 15.878], [4.868, 5.649, 16.508], [4.322, 0.748, 15.945], [3.78, 6.847, 13.52], [5.606, 7.843, 17.54]]}, "run_times": ["melt and quench of 2 cells with the learned potential PET-MAD, 64 runs (168 atoms): 4,384 to 7,392 s each on 4 vCPUs (AMD EPYC).", "r²SCAN relaxation, 128 runs (168 atoms): 112 to 1,447 s each on 16 vCPUs (AMD EPYC, Intel Xeon).", "HSE06 single point, 4 runs (168 atoms): 461 to 690 s each on 16 vCPUs (AMD EPYC, Intel Xeon)."]}